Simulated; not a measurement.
{"step": "SiHF* → SiH* + F*", "face": "CoSi₂(110)", "about": "Part of a network of reactions for the thermal atomic layer deposition of CoSi2 on itself. The slab was cut from the crystal at rev-vdW-DF2's lattice (a = 5.349 Å), and is 7.6 Å thick, with its lowest 60% of atoms held and Co and Si outermost. In rev-vdW-DF2 its surface energy is 16% above that of the lowest face that was tried, (111), at chemical potentials midway between those of the film's equilibria with its two neighbouring solids. In rev-vdW-DF2's tests of this slab with Cl, CO and an adatom, a finer k-mesh than the energies' moved an energy of adsorption by up to 0.03 eV (1.8%), a wider cell (where the site was the same) by 0.02 eV (1.3%), and more held layers by 0.03 eV (1.8%), where the percentages are of those energies' mean size.", "method": "Plane-wave PAW DFT in our DFT code. rev-vdW-DF2 made the structures and vibrations, from starts that learned potentials proposed, and r²SCAN+rVV10, optB88-vdW and RPBE are single points on those structures. optB88-vdW is close kin to rev-vdW-DF2, so their agreement shows little, and RPBE has no dispersion, so it binds large fragments too weakly. A star marks what is adsorbed. Each fragment is alone in its cell on a clean face, where a film that grows is crowded and rough. Energies are electronic, with no zero-point energy unless they say so. The slab is Co30Si60, with its lowest 54 atoms held, in a cell of 1.21 nm² by 25 Å, with a dipole correction. Its k-mesh is 2×2 shifted for structures and 3×3 shifted for energies, which are extrapolated from a Gaussian smearing of 0.2 eV. Each energy had a search for lower electronic states. rev-vdW-DF2's also tested for a magnet, and the other methods have spin only where it found one. Wavenumbers are with the slab held still, so by the reduced mass the stretch of a bond to one of its atoms is too low, by up to about half where that atom is much the lighter. Reactants and products are each at their lowest found, and apart, from runs that aren't among those timed here. Atoms count as bonded within 1.22 times the sum of their covalent radii plus 0.1 Å, and hollows of different stacking aren't told apart.", "search": "The learned potential PET-MAD began 18 scans and 40 guesses with the bonds half made, and refined the lowest, which it also tried at 24 other places. Another learned potential climbed from 32 copies of the lowest tops. DFT tried 3 of the lowest paths, and a lower one may exist. Moves between sites and conformers are taken to be faster than the step. One calculator jumped between all these structures, which is the likely cause of any warning on its trajectory's energy.", "known_errors": ["Against 15 barriers of small molecules on Ru, Rh, Ir and NiAl, derived from measurements (three are those of functionals that match molecular beams, one of them RPBE), the mean absolute error was 0.41 eV (46% of the mean size) in rev-vdW-DF2, 0.50 (55%) in r²SCAN+rVV10, 0.35 (39%) in optB88-vdW and 0.16 (18%) in RPBE. On average rev-vdW-DF2 put the 7 from the gas 0.56 eV (77%) too low, the 5 splittings on the surface 0.29 eV (31%) too low and the 3 recombinations 0.28 eV (22%) too high. In rev-vdW-DF2, 29 differences between them of over 0.2 eV (0.87 on average) were 58% off, and 86% had the right sign. So rev-vdW-DF2 missed our pass mark (0.2 eV and 25%, with differences under 50% off and 85% right in sign). RPBE met it. Trends between faces are barely tested. No measured case had a halogen, a precursor or a large ligand, or was on Mo or a silicide.", "A random 162 steps were searched again on PET-MAD alone, about three times as hard and from another seed. In rev-vdW-DF2 its top was over 0.1 eV lower (about 14% of a typical barrier) in 24, and that much higher in 11. Only 10 of the lower ones were converged saddles that lead to the products, and those were at most 0.5 eV lower.", "As a test of the program alone, VASP made r²SCAN+rVV10 single points on the same structures for 1099 steps of smaller fragments without spin. Its barriers differed from our DFT code's by a mean 0.004 eV (0.6% of their mean size), and by at most 0.03."], "outcome": "The top is a saddle that was converged on DFT's forces, with a negative curvature along its mode. DFT relaxations from its two sides gave the structures before and after it. Those could stop at 0.05 eV/Å, so either may be a shelf and no true minimum.", "top_above_the_reactants_eV": {"rev-vdW-DF2": 0.65, "r²SCAN+rVV10": 0.71, "optB88-vdW": 0.68, "RPBE": 0.69, "range": "0.06 eV, 9% of their mean size (0.06 eV without RPBE)"}, "reaction_energy_eV": {"rev-vdW-DF2": -0.22, "r²SCAN+rVV10": -0.39, "optB88-vdW": -0.11, "RPBE": -0.26, "range": "0.28 eV, 114% of their mean size (0.28 eV without RPBE)", "signs": "agree"}, "rates": {"about": "By transition-state theory, at kT/h over the highest in free energy of the top and the two sides, with no tunnelling, diffusion or count of equivalent paths. Where two fragments meet, a constant is per site, and is to be multiplied by both coverages. The adsorbate's atoms vibrate harmonically on a rigid slab, with imaginary modes and those under 50 cm⁻¹ raised to that, which understates the entropy of what is loosely bound.", "°C": [200, 300, 400], "forward": {"rev-vdW-DF2_zero_point_change_to_the_top_eV": -0.04, "rev-vdW-DF2_prefactor_over_the_top_at_300_°C_per_s": "1.5e+12", "log10_rate_constant_per_s": {"rev-vdW-DF2": [5.7, 6.8, 7.7], "r²SCAN+rVV10": [5.0, 6.3, 7.2], "optB88-vdW": [5.3, 6.6, 7.4], "RPBE": [5.2, 6.4, 7.3], "range": [0.7, 0.5, 0.5], "range_without_RPBE": [0.7, 0.5, 0.5]}}, "backward": {"rev-vdW-DF2_zero_point_change_to_the_top_eV": -0.01, "rev-vdW-DF2_prefactor_over_the_top_at_300_°C_per_s": "3.0e+12", "log10_rate_constant_per_s": {"rev-vdW-DF2": [3.3, 4.9, 6.1], "r²SCAN+rVV10": [0.9, 2.9, 4.4], "optB88-vdW": [4.2, 5.6, 6.7], "RPBE": [2.5, 4.3, 5.5], "range": [3.3, 2.7, 2.3], "range_without_RPBE": [3.3, 2.7, 2.3]}}}, "in_rev-vdW-DF2": {"apart": {"SiHF*": "Si to 1 Co and 1 Si", "F*": "F to 1 Si", "SiH*": "Si to 2 Co and 4 Si"}, "along_the_path": {"before": {"eV_against_the_top_on_the_structures_mesh": -0.62, "parting_F1–Si2_Å": 1.62, "bonded": "Si to 1 Co and 1 Si"}, "top": {"eV_against_the_top_on_the_structures_mesh": 0.0, "parting_F1–Si2_Å": 1.97, "bonded": "F to 1 Si; Si to 1 Co and 3 Si"}, "after": {"eV_against_the_top_on_the_structures_mesh": -0.21, "parting_F1–Si2_Å": 3.0, "bonded": "F to 1 Si; Si to 1 Co and 3 Si"}}, "at_the_top": {"bonds_to_the_slab_Å": {"F1–Si(s)": [1.88], "Si2–Co(s)": [2.35], "Si2–Si(s)": [2.47, 2.52, 2.88]}, "own_bonds_Å": {"F1–Si2": 1.97, "Si2–H3": 1.49}, "bader_charge_e": -0.41, "bader_charges_e": {"F1": -0.9, "Si2": 1.1, "H3": -0.61}, "work_function_eV": {"clean": 5.09, "with_it": 4.98}, "d_band_centre_of_the_bonded_atoms_when_clean_eV": -1.17, "largest_move_of_a_slab_atom_Å": 0.32, "wavenumbers_cm-1": "128i 158 173 203 259 340 514 703 2131", "structure_Å": "F1 0.00 0.00 1.54; Si2 0.59 1.87 1.37; H3 0.58 2.03 2.86; Si(s) -0.58 -0.80 -0.06; Co(s) 2.54 2.27 0.12; Si(s) -1.40 2.80 0.13; Si(s) 0.87 3.83 -0.10; Si(s) 2.26 0.08 -0.14"}}, "run_times": ["a search for a fragment's poses with the learned potential PET-MAD (93 atoms): 295 s on 16 vCPUs (Intel Xeon).", "a search for a step's saddles with the learned potential PET-MAD (93 atoms): 561 s on 16 vCPUs (AMD EPYC).", "rev-vdW-DF2 search for a saddle and its ends in our DFT code, with the learned potential PET-MAD choosing the steps (93 atoms): 979 s on 16 vCPUs (Intel Xeon).", "rev-vdW-DF2 relaxation of a slab in our DFT code (90 atoms): 25 s on 16 vCPUs (AMD EPYC).", "rev-vdW-DF2 single point on a slab in our DFT code, with a search for lower electronic states, 3 runs (90 to 93 atoms): 59 to 823 s each on 16 vCPUs (AMD EPYC, Intel Xeon).", "r²SCAN+rVV10 single point on a slab in our DFT code, with a search for lower electronic states, 2 runs (90 to 93 atoms): 132 to 182 s each on 16 vCPUs (AMD EPYC).", "optB88-vdW single point on a slab in our DFT code, with a search for lower electronic states, 2 runs (90 to 93 atoms): 154 to 185 s each on 16 vCPUs (Intel Xeon).", "RPBE single point on a slab in our DFT code, with a search for lower electronic states, 2 runs (90 to 93 atoms): 38 to 41 s each on 16 vCPUs (AMD EPYC, Intel Xeon).", "searches for saddles and their ends with a learned potential, and not DFT (93 atoms): 19 s on one shared H100.", "rev-vdW-DF2 force constants of an adsorbate by finite differences in our DFT code (93 atoms): 513 s on 16 vCPUs (Intel Xeon)."]}